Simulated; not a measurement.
{"material": "Cr on AlGaN₂(10-10)", "family": "contacts to nitride semiconductors", "design": {"semiconductor": "AlGaN2", "face": "(10-10)", "contact": "Cr"}, "name": "Cr on AlGaN₂(10-10)", "semiconductor": "AlGaN2", "semiconductor_face": "(10-10)", "contact": "Cr", "contact_structure": "bcc", "contact_space_group": "Im-3m", "spin": "none, so any magnetic order is left out", "terminating_element": null, "segregated_element": null, "method": "Periodic cells of alternating semiconductor and contact, each with two interfaces and its own orientation of the contact, which takes the strain. The learned potential PET-MAD chose each cell's endings and arrangement. Our DFT code then relaxed all but the semiconductor's middle in r²SCAN (PAW, 480 eV). A barrier joins r²SCAN's Fermi level to the bulk's HSE06 band edges through the electrostatic potential in that middle, with spin–orbit coupling in the valence edge. It is the named face's, and the interface energy is the mean of that face's and the opposite one's. The interface energy is against the bulk semiconductor and the strained contact, whose strain energy is the learned potential's, at the chemical potentials given, which are in the middle of any range that is left free, and against the pure element for any added atoms. That with no reservoir has each cell at the potentials that favour it least, of those that the two crystals allow with the difference between the two mixed elements held as given. A relaxation has settled once its forces are under 0.12 eV/Å and the next step promises under 0.03 eV, or once they are under 0.35 eV/Å and two steps have gained under 0.03 eV.", "check_against_measurements": {"summary": "This method failed its comparison with measurements on such contacts. Against published electron barriers of 13 contacts on GaN and AlN, it was 1.16 eV off (root mean square), though studies of n-type and p-type layers differ by more than that among themselves. Within one study, the difference between two contacts was 1.00 eV off, which is worse than the 0.42 eV of predicting none. AlGaN₂, BN, most compounds and interface energies are unchecked. That comparison came before the search was made to favour stoichiometric faces, and a rerun of most of its cases was still worse than predicting none. The calculated gaps of GaN and AlN are 3.15 and 5.61 eV, against a measured 3.43 (Liu et al., MRS Proceedings) and 6.02 (Physical Review B 82, 075208, 2010). So these values are this method's, and aren't known to be a real contact's.", "properties": {}}, "notes": ["with one cell, the barrier is that of the arrangement found, and another search could give a different one", "this face is nonpolar, but the ordered crystal's two sides differ, so the barrier is one side's, and is rough, as the potential's slope in the semiconductor's middle is followed in a straight line to the face", "every interface is clean and at 0 K; the search lets the outer 3 to 4 Å of each crystal mix, which for a reactive metal can take up most or all of the contact, as that may be only 11 Å thick", "the search is short and can miss the lowest arrangement, and the barriers have no image lowering or band bending", "the k-mesh is shifted to leave out the zone's centre, so states at a band's very edge aren't sampled; a negative barrier means that the Fermi level lies in the band, and its size is rough", "VASP supplied the band edges' small steps from the k-mesh to the true extrema, and the spin–orbit shift", "the two mixed elements' chemical potentials differ as the energies of formation of AlN and GaN do, or as nearly as the contact allows", "in choosing the cells, any more or less N than a stoichiometric face has was priced at whichever end of the semiconductor's range of chemical potentials favours it least", "AlGaN₂ is an ordered crystal, which stands for the alloy with equal parts"], "electron_barrier_eV": 1.57, "hole_barrier_eV": 2.62, "hse06_band_gap_eV": 4.18, "interface_energy_J_per_m2": 2.75, "interface_energy_with_no_reservoir_J_per_m2": 2.75, "values_are": "means over the cells", "cells_without_a_result": 0, "barrier_standard_error_eV": 0.27, "barrier_standard_error_is": "from the 0.27 eV by which such a contact's cells usually scatter", "chemical_potentials_against_the_elements_eV": {"Al": -2.6, "Ga": -0.65, "N": -0.65, "Cr": 0.0}, "cells": [{"contact_face": "(110)", "contact_strains_percent": [3.2, -0.2], "area_angstrom2": 64.1, "formula": "Al32Cr76Ga37N69", "electron_barrier_eV": 1.57, "hole_barrier_eV": 2.62, "interface_energy_J_per_m2": 2.75, "rough_electron_barrier_at_the_opposite_face_eV": 1.24, "k_mesh": [4, 4, 1], "largest_force_eV_per_angstrom": 0.078, "relaxation_settled": true, "thickest_mixed_layer_angstrom": 0.4, "contact_atoms": 76, "contact_atoms_over_3.6_angstrom_from_the_semiconductors": 41, "structure_from_the_learned_potential": {"lattice_angstrom": [[6.291, 0.0, 0.0], [0.0, 10.195, 0.0], [1.577, -2.338, 37.459]], "species": ["Cr", "Cr", "Cr", "Cr", "Cr", "Cr", "Cr", "Cr", "Cr", "Cr", "Cr", "Cr", "Cr", "Cr", "Cr", "Cr", "Cr", "Cr", "Cr", "Cr", "Cr", "Cr", "N", "N", "N", "N", "Ga", "Ga", "Ga", "Ga", "Al", "Al", "Al", "Al", "N", "N", "N", "N", "N", "N", "N", "N", "Ga", "Ga", "Ga", "Ga", "Al", "N", "Al", "N", "Al", "N", "Al", "N", "Ga", "N", "Ga", "N", "Ga", "N", "Ga", "N", "Al", "N", "Al", "N", "Al", "N", "Al", "N", "Ga", "N", "Ga", "N", "Ga", "N", "Ga", "N", "Al", "N", "Al", "N", "Al", "N", "Al", "N", "Ga", "N", "Ga", "N", "Ga", "N", "Ga", "N", "Al", "N", "Al", "N", "Al", "N", "Al", "N", "Ga", "N", "Ga", "N", "Ga", "N", "Ga", "N", "Al", "N", "Al", "N", "Al", "N", "Al", "N", "Ga", "N", "Ga", "N", "Ga", "N", "Ga", "N", "Al", "Al", "N", "N", "N", "N", "Al", "Al", "Ga", "Ga", "Ga", "N", "N", "Ga", "N", "N", "N", "N", "Al", "Al", "N", "N", "Al", "Al", "N", "Ga", "Ga", "Ga", "Ga", "N", "N", "N", "Cr", "Cr", "Cr", "Cr", "N", "Cr", "Cr", "Ga", "Cr", "Cr", "Cr", "Cr", "Cr", "Cr", "Cr", "Cr", "Cr", "Cr", "Cr", "Cr", "Cr", "Cr", "Cr", "Cr", "Cr", "Cr", "Cr", "Cr", "Cr", "Cr", "Cr", "Cr", "Cr", "Cr", "Cr", "Cr", "Cr", "Cr", "Cr", "Cr", "Cr", "Cr", "Cr", "Cr", "Cr", "Cr", "Cr", "Cr", "Cr", "Cr", "Cr", "Cr", "Cr", "Cr", "Cr", "Cr"], "cartesian_positions_angstrom": [[5.227, 7.562, -14.135], [4.648, 4.753, -14.116], [1.183, 8.414, -14.12], [1.801, 1.026, -14.084], [4.159, 1.927, -14.052], [3.519, 9.368, -14.054], [2.891, 6.588, -14.048], [0.621, 5.643, -14.028], [5.81, 0.114, -14.01], [2.298, 3.831, -14.009], [0.092, 2.871, -13.987], [3.205, 7.996, -12.277], [4.317, 3.508, -12.253], [2.248, 2.3, -12.217], [4.862, 6.19, -12.149], [0.792, 6.924, -12.146], [5.585, 9.041, -12.118], [1.558, 9.782, -12.11], [3.758, 0.564, -11.977], [2.68, 5.191, -11.945], [0.236, 4.396, -11.875], [6.237, 1.346, -11.873], [4.618, 4.92, -10.752], [1.719, 0.819, -10.614], [1.378, 5.584, -10.589], [5.025, 0.316, -10.537], [4.628, 7.797, -10.312], [1.761, 7.922, -10.309], [4.679, 2.422, -10.269], [1.209, 2.809, -10.22], [4.685, 4.998, -8.765], [1.626, 0.102, -8.706], [1.524, 5.153, -8.705], [4.799, 10.178, -8.65], [1.588, 8.387, -8.543], [4.696, 3.119, -8.539], [4.727, 8.304, -8.539], [1.547, 3.262, -8.482], [3.137, 5.675, -7.823], [6.232, 5.672, -7.802], [3.193, 0.578, -7.771], [0.055, 0.587, -7.743], [0.01, 7.621, -7.696], [3.155, 7.625, -7.668], [3.121, 2.519, -7.653], [6.272, 2.523, -7.615], [3.151, 0.005, -5.904], [3.146, 8.309, -5.898], [3.145, 5.111, -5.918], [3.143, 3.222, -5.893], [0.012, -0.002, -5.894], [0.002, 8.302, -5.912], [-0.009, 5.119, -5.912], [-0.006, 3.231, -5.872], [1.573, 7.647, -4.994], [1.573, 5.681, -4.994], [1.573, 2.55, -4.994], [1.573, 0.584, -4.994], [4.718, 7.647, -4.994], [4.718, 5.681, -4.994], [4.718, 2.55, -4.994], [4.718, 0.584, -4.994], [4.718, 0.012, -3.178], [4.718, 8.314, -3.178], [4.718, 5.109, -3.178], [4.718, 3.217, -3.178], [1.573, 0.012, -3.178], [1.573, 8.314, -3.178], [1.573, 5.109, -3.178], [1.573, 3.217, -3.178], [3.145, 7.647, -2.27], [3.145, 5.681, -2.27], [3.145, 2.55, -2.27], [3.145, 0.584, -2.27], [0.0, 7.647, -2.27], [0.0, 5.681, -2.27], [0.0, 2.55, -2.27], [0.0, 0.584, -2.27], [0.0, 0.012, -0.454], [0.0, 8.314, -0.454], [0.0, 5.109, -0.454], [0.0, 3.217, -0.454], [3.145, 0.012, -0.454], [3.145, 8.314, -0.454], [3.145, 5.109, -0.454], [3.145, 3.217, -0.454], [4.718, 7.647, 0.454], [4.718, 5.681, 0.454], [4.718, 2.55, 0.454], [4.718, 0.584, 0.454], [1.573, 7.647, 0.454], [1.573, 5.681, 0.454], [1.573, 2.55, 0.454], [1.573, 0.584, 0.454], [1.573, 0.012, 2.27], [1.573, 8.314, 2.27], [1.573, 5.109, 2.27], [1.573, 3.217, 2.27], [4.718, 0.012, 2.27], [4.718, 8.314, 2.27], [4.718, 5.109, 2.27], [4.718, 3.217, 2.27], [0.0, 7.647, 3.178], [0.0, 5.681, 3.178], [0.0, 2.55, 3.178], [0.0, 0.584, 3.178], [3.145, 7.647, 3.178], [3.145, 5.681, 3.178], [3.145, 2.55, 3.178], [3.145, 0.584, 3.178], [3.145, 0.012, 4.994], [3.145, 8.314, 4.994], [3.145, 5.109, 4.994], [3.145, 3.217, 4.994], [0.0, 0.012, 4.994], [0.0, 8.314, 4.994], [0.0, 5.109, 4.994], [0.0, 3.217, 4.994], [1.573, 7.651, 5.886], [1.573, 5.688, 5.898], [1.574, 2.544, 5.876], [1.573, 0.583, 5.929], [4.716, 7.651, 5.889], [4.717, 5.686, 5.908], [4.718, 2.546, 5.882], [4.717, 0.583, 5.935], [1.575, 5.106, 7.691], [4.718, 5.106, 7.708], [1.582, 3.211, 7.694], [4.724, 3.208, 7.706], [1.57, 8.316, 7.713], [4.709, 8.314, 7.718], [1.574, 10.201, 7.745], [4.718, 10.201, 7.755], [0.015, 2.532, 8.565], [3.147, 2.535, 8.577], [6.287, 7.642, 8.58], [0.012, 5.685, 8.61], [3.132, 5.689, 8.617], [3.135, 7.651, 8.604], [0.01, 0.576, 8.705], [3.136, 0.576, 8.712], [0.037, 3.223, 10.363], [3.166, 3.215, 10.375], [3.131, 5.106, 10.41], [0.027, 5.1, 10.407], [6.272, 8.315, 10.404], [3.133, 8.322, 10.44], [6.288, 10.191, 10.529], [3.146, 10.21, 10.539], [4.723, 5.639, 11.218], [4.772, 2.602, 11.262], [4.707, 7.575, 11.287], [1.545, 7.687, 11.361], [1.591, 2.739, 11.363], [1.566, 5.666, 11.39], [4.742, 0.643, 11.436], [1.556, 0.61, 11.656], [4.752, 5.629, 13.153], [6.048, 0.911, 13.243], [2.179, 4.714, 13.28], [3.753, 0.474, 13.3], [3.434, 8.927, 13.339], [0.763, 6.455, 13.415], [1.42, 9.365, 13.464], [4.113, 3.032, 13.555], [0.243, 3.701, 13.566], [3.075, 7.174, 13.576], [1.888, 1.856, 13.591], [5.396, 8.423, 13.588], [3.359, 8.884, 15.356], [5.666, 9.85, 15.365], [5.117, 7.056, 15.386], [0.444, 5.167, 15.396], [6.206, 2.415, 15.412], [2.783, 6.06, 15.422], [1.092, 7.93, 15.425], [1.643, 0.53, 15.432], [3.972, 1.444, 15.437], [2.232, 3.303, 15.455], [4.478, 4.329, 15.53], [5.359, 8.428, 17.392], [1.37, 9.344, 17.397], [5.955, 1.008, 17.418], [3.665, 0.085, 17.398], [1.939, 1.934, 17.413], [0.221, 3.788, 17.428], [4.229, 2.868, 17.432], [2.467, 4.707, 17.434], [0.782, 6.569, 17.404], [4.781, 5.646, 17.42], [3.087, 7.494, 17.403], [5.658, 9.816, 19.404], [1.662, 0.54, 19.42], [6.224, 2.394, 19.41], [3.944, 1.47, 19.409], [2.217, 3.322, 19.41], [0.494, 5.182, 19.409], [4.501, 4.253, 19.404], [2.78, 6.112, 19.398], [1.078, 7.964, 19.396], [5.077, 7.041, 19.404], [3.373, 8.888, 19.404], [5.94, 1.007, 21.418], [1.941, 1.93, 21.398], [0.212, 3.791, 21.397], [4.202, 2.857, 21.408], [2.508, 4.715, 21.393], [0.779, 6.574, 21.392], [4.783, 5.648, 21.373], [3.076, 7.501, 21.397], [1.38, 9.351, 21.401], [5.387, 8.431, 21.406], [3.664, 0.082, 21.419]]}, "structure_relaxed_in_r2scan": {"lattice_angstrom": [[6.291, 0.0, 0.0], [0.0, 10.195, 0.0], [1.542, -2.347, 37.398]], "species": ["Cr", "Cr", "Cr", "Cr", "Cr", "Cr", "Cr", "Cr", "Cr", "Cr", "Cr", "Cr", "Cr", "Cr", "Cr", "Cr", "Cr", "Cr", "Cr", "Cr", "Cr", "Cr", "N", "N", "N", "N", "Ga", "Ga", "Ga", "Ga", "Al", "Al", "Al", "Al", "N", "N", "N", "N", "N", "N", "N", "N", "Ga", "Ga", "Ga", "Ga", "Al", "N", "Al", "N", "Al", "N", "Al", "N", "Ga", "N", "Ga", "N", "Ga", "N", "Ga", "N", "Al", "N", "Al", "N", "Al", "N", "Al", "N", "Ga", "N", "Ga", "N", "Ga", "N", "Ga", "N", "Al", "N", "Al", "N", "Al", "N", "Al", "N", "Ga", "N", "Ga", "N", "Ga", "N", "Ga", "N", "Al", "N", "Al", "N", "Al", "N", "Al", "N", "Ga", "N", "Ga", "N", "Ga", "N", "Ga", "N", "Al", "N", "Al", "N", "Al", "N", "Al", "N", "Ga", "N", "Ga", "N", "Ga", "N", "Ga", "N", "Al", "Al", "N", "N", "N", "N", "Al", "Al", "Ga", "Ga", "Ga", "N", "N", "Ga", "N", "N", "N", "N", "Al", "Al", "N", "N", "Al", "Al", "N", "Ga", "Ga", "Ga", "Ga", "N", "N", "N", "Cr", "Cr", "Cr", "Cr", "N", "Cr", "Cr", "Ga", "Cr", "Cr", "Cr", "Cr", "Cr", "Cr", "Cr", "Cr", "Cr", "Cr", "Cr", "Cr", "Cr", "Cr", "Cr", "Cr", "Cr", "Cr", "Cr", "Cr", "Cr", "Cr", "Cr", "Cr", "Cr", "Cr", "Cr", "Cr", "Cr", "Cr", "Cr", "Cr", "Cr", "Cr", "Cr", "Cr", "Cr", "Cr", "Cr", "Cr", "Cr", "Cr", "Cr", "Cr", "Cr", "Cr", "Cr", "Cr"], "cartesian_positions_angstrom": [[5.257, 7.589, -14.12], [4.689, 4.787, -14.087], [1.238, 8.451, -14.098], [1.85, 1.039, -14.057], [4.192, 1.964, -14.042], [3.571, 9.415, -14.073], [2.917, 6.612, -14.059], [0.664, 5.679, -14.014], [5.866, 0.141, -14.0], [2.379, 3.846, -14.0], [0.141, 2.908, -13.975], [3.25, 8.052, -12.265], [4.388, 3.595, -12.171], [2.314, 2.326, -12.166], [4.883, 6.183, -12.152], [0.785, 7.01, -12.115], [5.622, 9.032, -12.082], [1.629, 9.856, -12.083], [3.828, 0.599, -12.046], [2.704, 5.242, -12.003], [0.387, 4.464, -11.913], [6.216, 1.395, -11.922], [4.684, 4.964, -10.716], [1.654, 0.834, -10.564], [1.434, 5.709, -10.579], [5.029, 0.32, -10.541], [4.62, 7.775, -10.313], [1.884, 7.929, -10.301], [4.603, 2.355, -10.257], [1.156, 2.799, -10.229], [4.7, 4.998, -8.771], [1.605, 0.102, -8.71], [1.537, 5.177, -8.728], [4.792, 10.178, -8.662], [1.594, 8.396, -8.516], [4.691, 3.126, -8.522], [4.733, 8.312, -8.517], [1.531, 3.287, -8.478], [3.149, 5.684, -7.802], [6.247, 5.682, -7.788], [3.182, 0.591, -7.763], [0.041, 0.597, -7.726], [0.02, 7.63, -7.705], [3.159, 7.637, -7.664], [3.104, 2.534, -7.666], [6.266, 2.535, -7.619], [3.148, 0.009, -5.92], [3.147, 8.313, -5.876], [3.145, 5.111, -5.934], [3.141, 3.219, -5.88], [0.01, -0.003, -5.907], [0.003, 8.301, -5.894], [-0.008, 5.121, -5.929], [-0.006, 3.232, -5.856], [1.573, 7.647, -4.994], [1.573, 5.681, -4.994], [1.573, 2.55, -4.994], [1.573, 0.584, -4.994], [4.718, 7.647, -4.994], [4.718, 5.681, -4.994], [4.718, 2.55, -4.994], [4.718, 0.584, -4.994], [4.718, 0.012, -3.178], [4.718, 8.314, -3.178], [4.718, 5.109, -3.178], [4.718, 3.217, -3.178], [1.573, 0.012, -3.178], [1.573, 8.314, -3.178], [1.573, 5.109, -3.178], [1.573, 3.217, -3.178], [3.145, 7.647, -2.27], [3.145, 5.681, -2.27], [3.145, 2.55, -2.27], [3.145, 0.584, -2.27], [0.0, 7.647, -2.27], [0.0, 5.681, -2.27], [0.0, 2.55, -2.27], [0.0, 0.584, -2.27], [0.0, 0.012, -0.454], [0.0, 8.314, -0.454], [0.0, 5.109, -0.454], [0.0, 3.217, -0.454], [3.145, 0.012, -0.454], [3.145, 8.314, -0.454], [3.145, 5.109, -0.454], [3.145, 3.217, -0.454], [4.718, 7.647, 0.454], [4.718, 5.681, 0.454], [4.718, 2.55, 0.454], [4.718, 0.584, 0.454], [1.573, 7.647, 0.454], [1.573, 5.681, 0.454], [1.573, 2.55, 0.454], [1.573, 0.584, 0.454], [1.573, 0.012, 2.27], [1.573, 8.314, 2.27], [1.573, 5.109, 2.27], [1.573, 3.217, 2.27], [4.718, 0.012, 2.27], [4.718, 8.314, 2.27], [4.718, 5.109, 2.27], [4.718, 3.217, 2.27], [0.0, 7.647, 3.178], [0.0, 5.681, 3.178], [0.0, 2.55, 3.178], [0.0, 0.584, 3.178], [3.145, 7.647, 3.178], [3.145, 5.681, 3.178], [3.145, 2.55, 3.178], [3.145, 0.584, 3.178], [3.145, 0.012, 4.994], [3.145, 8.314, 4.994], [3.145, 5.109, 4.994], [3.145, 3.217, 4.994], [0.0, 0.012, 4.994], [0.0, 8.314, 4.994], [0.0, 5.109, 4.994], [0.0, 3.217, 4.994], [1.575, 7.651, 5.896], [1.573, 5.689, 5.89], [1.574, 2.545, 5.889], [1.573, 0.585, 5.915], [4.715, 7.649, 5.899], [4.718, 5.686, 5.901], [4.717, 2.548, 5.897], [4.716, 0.586, 5.921], [1.575, 5.108, 7.699], [4.718, 5.107, 7.719], [1.58, 3.212, 7.692], [4.718, 3.209, 7.707], [1.575, 8.316, 7.706], [4.708, 8.314, 7.71], [1.571, 10.204, 7.746], [4.71, 10.203, 7.756], [0.013, 2.537, 8.586], [3.141, 2.538, 8.608], [6.29, 7.644, 8.59], [0.012, 5.688, 8.605], [3.135, 5.692, 8.612], [3.138, 7.654, 8.627], [0.002, 0.582, 8.674], [3.132, 0.579, 8.697], [0.036, 3.232, 10.364], [3.148, 3.22, 10.395], [3.132, 5.108, 10.423], [0.035, 5.106, 10.422], [6.285, 8.314, 10.386], [3.148, 8.322, 10.442], [6.279, 10.192, 10.512], [3.126, 10.216, 10.558], [4.729, 5.638, 11.224], [4.763, 2.605, 11.292], [4.738, 7.585, 11.322], [1.55, 7.722, 11.392], [1.569, 2.727, 11.418], [1.575, 5.672, 11.402], [4.735, 0.641, 11.419], [1.514, 0.567, 11.6], [4.789, 5.636, 13.174], [6.078, 0.893, 13.234], [2.182, 4.742, 13.295], [3.835, 0.505, 13.374], [3.45, 8.978, 13.377], [0.745, 6.502, 13.446], [1.438, 9.417, 13.455], [4.11, 3.05, 13.565], [0.209, 3.768, 13.561], [3.044, 7.22, 13.573], [1.928, 1.828, 13.621], [5.349, 8.401, 13.627], [3.366, 8.933, 15.373], [5.7, 9.876, 15.427], [5.123, 7.067, 15.423], [0.478, 5.193, 15.418], [6.213, 2.434, 15.439], [2.806, 6.095, 15.422], [1.095, 7.953, 15.456], [1.653, 0.558, 15.469], [3.99, 1.484, 15.488], [2.236, 3.345, 15.454], [4.488, 4.344, 15.53], [5.371, 8.446, 17.398], [1.393, 9.366, 17.418], [5.969, 1.019, 17.432], [3.671, 0.11, 17.424], [1.944, 1.964, 17.425], [0.225, 3.804, 17.425], [4.234, 2.897, 17.448], [2.485, 4.733, 17.454], [0.807, 6.588, 17.404], [4.793, 5.665, 17.433], [3.098, 7.519, 17.411], [5.674, 9.841, 19.399], [1.672, 0.565, 19.417], [6.232, 2.417, 19.401], [3.946, 1.491, 19.4], [2.221, 3.348, 19.392], [0.501, 5.207, 19.399], [4.514, 4.275, 19.396], [2.796, 6.131, 19.385], [1.088, 7.991, 19.384], [5.094, 7.062, 19.392], [3.392, 8.911, 19.399], [5.947, 1.031, 21.383], [1.947, 1.947, 21.39], [0.219, 3.823, 21.366], [4.211, 2.882, 21.388], [2.506, 4.737, 21.357], [0.799, 6.603, 21.356], [4.789, 5.672, 21.35], [3.089, 7.518, 21.373], [1.397, 9.374, 21.38], [5.401, 8.451, 21.386], [3.68, 0.1, 21.392]]}}], "run_times": ["structure search with the learned potential PET-MAD, 8 runs (105 to 230 atoms): 548 to 1,217 s each on 16 vCPUs (AMD EPYC, Intel Xeon).", "r²SCAN relaxation in our DFT code (214 atoms): 307 s on 16 vCPUs (AMD EPYC).", "r²SCAN single point in our DFT code (214 atoms): 3,917 s on 16 vCPUs (AMD EPYC)."]}